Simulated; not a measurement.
{"formula": "CsBiMn2Br8", "space_group": "R32", "property": "relaxed structure and formation energy", "method": {"name": "r²SCAN+U+rVV10 (U = 1.7 eV on Mn)", "program": "dft", "known_error": "On oxides and halides with a U in our tests, it missed measured formation enthalpies by 0.03 eV per atom and volumes by 2% on average. Its competing phases and elements may have used any of our builds. Put on one zero, their energies agreed within 0.13 meV per atom in nine of ten, but about one magnetic run in fifty ended in another state."}, "notes": ["A learned potential took the relaxation's first steps, and DFT finished it. No distortion of lower symmetry was looked for, except any that an order of spins or orbitals brings, so the crystal may be unstable against one.", "The values with spin–orbit coupling rest on a further run, with no atom moved and the spins started along c. All the others leave it out. In our tests on four compounds of Pb, formation energies lay 0.12 eV per atom below measured enthalpies on average without the coupling, and 0.03 below with it.", "The hull is built from a list of measured and predicted phases of these elements, in the same method. Most of those were relaxed by a learned potential and then loosely by DFT, which in a few left the potential's cell as it was.", "The energies of the metals with a U, and of O₂, F₂ and Cl₂, each have a shift that is fitted to measured formation enthalpies.", "A label such as Br1 counts that element's sites, in the structure's order.", "Our list of phases has no other structure of this formula, so none was compared.", "In our tests on five chlorides and bromides, the gap in r²SCAN with a U was up to 1.5 eV too narrow.", "With spin–orbit coupling a gap in r²SCAN+U+rVV10 is usually too narrow, so it needn't be nearer the real one than the gap without.", "r²SCAN+U+rVV10 can choose the wrong magnetic order, or give one to a crystal that really has none."], "caution": "Some of these results are doubtful; see the notes after them.", "values": {"formation_energy_eV_per_atom": -1.161, "energy_above_hull_meV_per_atom": 114, "band_gap_eV": 2.6, "gap_is_direct": false, "least_direct_gap_eV": 2.67, "density_g_per_cm3": 4.46, "volume_Å3_per_atom": 33.88, "magnetic_order": "antiferromagnetic", "kind_of_order_is_decided_in_this_method": true, "net_moment_μB_per_formula_unit": 0.0, "formation_energy_with_spin_orbit_eV_per_atom": -1.129, "band_gap_with_spin_orbit_eV": 1.67, "dimensions_of_bonding": 3, "is_polar": false, "nearest_neighbours_Å": {"Mn–Br": 2.43, "Bi–Br": 2.89, "Cs–Br": 3.9}, "neighbours": {"Cs": "12 Br (6 at 3.90 and 6 at 3.93 Å) [CsBr₁₂ anticuboctahedron]", "Bi": "6 Br at 2.89 Å [BiBr₆ trigonal prism]", "Mn": "4 Br (1 at 2.43 and 3 at 2.54 Å) [MnBr₄ tetrahedron]", "Br1": "1 Mn at 2.43 Å and 3 Cs at 3.90 Å", "Br2": "1 Mn at 2.54 Å, 1 Bi at 2.89 Å (Mn–Br–Bi 121°) and 1 Cs at 3.93 Å"}, "lowest_mixture_of_other_formulas": [{"formula": "MnBr2", "space_group": "P-3m1", "share_of_atoms": 0.5, "formation_energy_eV_per_atom": -1.26}, {"formula": "Cs3Bi2Br9", "space_group": "P6_3/mmc", "share_of_atoms": 0.389, "formation_energy_eV_per_atom": -1.427, "structure_is_by_analogy": true}, {"formula": "BiBr3", "space_group": "R-3", "share_of_atoms": 0.111, "formation_energy_eV_per_atom": -0.814, "structure_is_by_analogy": true}], "energy_above_that_mixture_meV_per_atom": 114}, "structure": {"cell": {"a": 6.752, "c": 30.892}, "sites": [["Cs", "3a", 0, 0, 0], ["Bi", "3b", 0, 0, 0.5], ["Mn", "6c", 0, 0, 0.253], ["Br", "6c", 0, 0, 0.3316], ["Br", "18f", -0.0086, 0.3515, 0.2264]], "relaxed_in": "r²SCAN+U+rVV10 (U = 1.7 eV on Mn)", "before_relaxation": {"source": "a calculated one from the Alexandria database", "space_group": "R32", "cell": {"a": 6.909, "c": 33.86}, "sites": [["Cs", "3a", 0, 0, 0], ["Bi", "3b", 0, 0, 0.5], ["Mn", "6c", 0, 0, 0.2447], ["Br", "6c", 0, 0, 0.3162], ["Br", "18f", 0.0029, 0.35, 0.2224]]}}, "notes_on_the_results": {"notes": ["The crystal's relaxation moved far from the starting structure.", "Through its 6 Br, Bi shares corners with 6 Mn. Through its 4 Br, Mn shares corners with 3 Bi. That count leaves out Cs.", "The formation energy is relative to bcc Cs, rhombohedral Bi, Mn's fitted energy and solid Br₂.", "The Cs₃Bi₂Br₉ in the mixture lies 4 meV per atom below a measured form, which is in space group P-3m1 (COD 2106376).", "Occupations of the d shells' natural orbitals, out of 1 for each spin, with U = 1.7 eV on Mn: Mn, majority 1.00 × 2, 0.99 × 3 and minority 0.09, 0.07 × 2, 0.04 × 2.", "The band gap is indirect, from a point near k = (0.33, 0.33, 0) to the zone-boundary point k = (0, 0.5, 1). The least direct gap lies at a point near k = (0.19, 0.42, 0.56). Here k is in the reciprocal axes of the conventional cell."]}, "run_times": {"relaxation_and_ground_state": ["The learned potential PET-OMat, first guess at the structure, which DFT may not use (12 atoms): 7 s on 4 vCPUs (Intel Xeon).", "r²SCAN+U+rVV10 single point, 8 runs (12 atoms, spin-polarised): from 14 s (25 k-points, light settings) to 19 s (32 k-points, light settings) on 4 vCPUs (Intel Xeon), summing to 2.1 min.", "r²SCAN+U+rVV10 single point, 12 runs (spin-polarised): from 9 s (24 atoms, 16 k-points, light settings) to 49 s (24 atoms, 32 k-points, light settings) on 16 vCPUs (Intel Xeon), summing to 3.6 min.", "r²SCAN+U+rVV10 relaxation, 2 runs (12 atoms, 25 k-points, spin-polarised): 14 s (2 steps) and 19 s (8 steps) on 16 vCPUs (Intel Xeon).", "r²SCAN+U+rVV10 single point with band energies, 4 runs (12 atoms, spin-polarised): from 12 s (25 k-points, bands at 14 k-points) to 36 s (108 k-points, bands at 66 k-points) on 16 vCPUs (Intel Xeon), summing to 1.9 min.", "r²SCAN+U+rVV10+SOC single point with band energies, 2 runs (12 atoms, 25 k-points): 25 s (with a search for the band edges over many further k-points) and 27 s (bands at 14 k-points) on 16 vCPUs (Intel Xeon).", "Together these used 2.0 vCPU-hours."]}}